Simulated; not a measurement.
{"formula": "BaMoO4", "space_group": "I4_1/a", "property": "point defect", "of": {"defect": "N on O's site"}, "method": {"name": "r²SCAN supercell at one k-point, searched from several starting structures in PBEsol, relaxed in VASP, given its energies by single points in our DFT code, corrected for its size, and set against HSE06's band edges", "program": "VASP 6.6.1 for the supercells' structures, with our DFT code for their energies, our DFT code for the band edges and the permittivity, and pydefect 0.10.1 for the correction", "known_error": "Twenty-four acceptors' levels were 0.26 eV from measured ones on average, and mostly too deep; formation energies were 0.5 eV off for Schottky and Frenkel pairs, nearly all in halides, and a like calculation of neutral oxygen vacancies was 0.8 eV off. All those tests but the oxygen vacancies' had VASP's energies for the supercells, and not our DFT code's. The cells weren't relaxed again in our DFT code, which would usually change the energies only slightly. A capture's relaxation and emission peak are more sensitive to that."}, "notes": ["Charges from +3 to −1 were calculated, in a supercell of 60 atoms whose images lie 10.9 Å apart. There, at one mean-value k-point, away from Γ, VASP relaxed 14 defect structures with PBEsol, and then, with r²SCAN, the best at each charge that the defect held. A relaxation stops, often at its first step in the second functional, once it is predicted to gain under 4 meV more in the first or 8 meV in the second, and that gain is counted. One that runs out of steps may have up to 50 meV left. The size correction (after Kumagai and Oba) uses a static permittivity of 8.0 to 10.2 by axis.", "The remaining notes are on the crystal's structure and ground state.", "In a wide-gap oxide of Ti, V, Nb, Ta, Mo or W, the gap in r²SCAN is typically 0 to 15% below the measured edge of absorption, by our tests."], "caution": "Some of these results are doubtful; see the notes after them.", "values": {"host_band_gap_eV": 5.58, "stable_charges": null, "transition_levels": [{"charges": "+3/+2", "above_valence_band_eV": null, "below_conduction_band_eV": null}, {"charges": "+2/+1", "above_valence_band_eV": null, "below_conduction_band_eV": null}, {"charges": "+1/0", "above_valence_band_eV": null, "below_conduction_band_eV": null}, {"charges": "0/-1", "above_valence_band_eV": 2.52, "below_conduction_band_eV": 3.07}], "formation_energy_with_fermi_level_at_valence_band_top_eV": {"+3": null, "+2": null, "+1": null, "0": 2.84, "-1": 5.36}, "formation_energy_with_fermi_level_in_mid_gap_eV": 2.57, "growth_for_these_energies": {"favours_the_defect": "most", "chemical_potentials_from_elements_at_0_K_eV": {"N": -1.03, "O": -3.36}, "in_equilibrium_with": ["N₂ gas at 1000 K and 1 bar", "solid BaMoO₃ from the Materials Project"]}, "unpaired_electrons": {"+3": null, "+2": null, "+1": 0, "0": 1, "-1": 0}, "capture_of_a_carrier": {"charge_before": 0, "captures": "electron", "zero_phonon_line_eV": 3.06, "relaxation_energy_eV": null, "mean_phonon_energy_meV": null, "huang_rhys_factor": null, "classical_barrier_to_nonradiative_capture_eV": null, "emission_peak_if_radiative_eV": null, "emission_width_at_300_K_eV": null}}, "structure": {"origin_choice": 2, "cell": {"a": 5.616, "c": 12.758}, "sites": [["Ba", "4a", 0, 0.25, 0.125], ["Mo", "4b", 0, 0.25, 0.625], ["O", "16f", 0.1208, 0.0177, 0.7025]], "relaxed_in": "r²SCAN", "starting_structure": "a measured one from the Crystallography Open Database"}, "ground_state": {"method": "r²SCAN", "program": "our DFT code", "energy_above_hull_meV_per_atom": 0, "magnetic_order": "none"}, "notes_on_the_results": {"notes": ["Aligned by the mean electrostatic potential, HSE06's valence-band top lies 0.71 eV below r²SCAN's, and its conduction-band bottom 0.38 eV above r²SCAN's, whose gap is 4.49 eV with the supercell's settings. Unless it is said below, a deep level stays put while those edges move, so its depth changes by that edge's shift.", "The formation energies and levels are from single points in our DFT code with r²SCAN, at the same k-point, on the structures that VASP relaxed: the perfect cell's and the defect's at charges of +3, +2, +1, 0 and −1. The elements' energies are our DFT code's too, as the chemical potentials are. The structures, the spins, the orbitals that decide which states count and the relaxation that follows a capture are VASP's. So are r²SCAN's own gap and band edges above, and the energy by which the perfect crystal traps a carrier, which therefore compares only roughly with the energies here.", "At a charge of −1, it has 1 Mo at 1.74 Å, where O had 1 Mo at 1.77 Å. At a charge of 0, with one unpaired electron and 64% of the atoms' spin on one N, it has 1 Mo at 1.83 Å, where O had 1 Mo at 1.77 Å. At a charge of +2, with one unpaired electron and 84% of the atoms' spin on one N and one O, it has 1 O at 1.34 Å and 1 Mo at 1.96 Å, where O had 1 Mo at 1.77 Å, and lies 1.5 Å off the site, and one Mo atom has moved 0.9 Å away from the defect's site. At a charge of +3, it has 2 O at 1.42 Å, where O had 1 Mo at 1.77 Å, and lies 1.5 Å off the site, and one Mo atom has moved 0.8 Å away from the defect's site.", "At a charge of 0 the defect can capture an electron from the conduction-band bottom, which frees 3.06 eV. The energy that the atoms then give to phonons is too sensitive to the small forces that were left on the initial structure, so it isn't given, and nor is what follows from it. Any error in HSE06's gap passes into these energies. The electron is taken from its band's edge, though by this method it first traps itself in this crystal, by 0.88 eV, which would lower the zero-phonon line by as much.", "The closed shell at a charge of +1 came out unstable beside a stable open one, from whose structure it wasn't started. So a lower form or spin of it may have been missed, and its energy and levels aren't settled.", "These numbers aren't settled, and are only for information. With the Fermi level at the valence-band top, the formation energy came out at 0.83 eV at a charge of +1.", "N₂ and O₂ are taken as no richer than at 1000 K and 1 bar, and all else is at 0 K. With the Fermi level near enough to the valence-band top, or less than 0.23 eV below the conduction-band bottom, its energy may be below zero, and if so it would form until it had pushed the Fermi level back.", "The size correction reaches 1.5 eV, so the energy at a charge of +3 is less sure. Its structure at a charge of +1 isn't described here, and may differ by bonds that are broken or made. No charge more positive than +3 was calculated, though it may reach one, so a level may be missing, and the formation energy too high. Only the nearest neighbours are listed, so longer bonds may be left out. In such a compound of Mo, HSE06's gap may be too wide as well as too narrow, and the levels' depths err with it. The edges' error also passes into the formation energies of charged states, and of those with a shallow or localised carrier.", "At one or more charges, the potentials at the distant atoms, on which the correction for the supercell's size is aligned, disagree among themselves. So that correction is unusually uncertain there, and the values that it's likeliest to spoil aren't given.", "With two or more holes, this defect may have a lower structure than the search found, since the atoms around it can then bond or move in more ways than were tried. So the values that this is likeliest to change aren't given, and the others are for the structures that were found.", "The remaining notes are on the crystal's structure and ground state.", "Learned potentials relaxed some other structures of this formula and put them higher, and DFT didn't calculate them, so one may still be lower."]}, "run_times": {"this_property": ["Our DFT code, r²SCAN single point, 7 runs: from 4 s (12 atoms, 4×4×4 k-mesh) to 60 s (60 atoms, 1 k-point, spin-polarised) on 4 vCPUs, summing to 3.5 min.", "Our DFT code, HSE06 single point with band energies (12 atoms, 32 k-points, bands at 1 k-point): 16 s on 16 vCPUs (AMD EPYC).", "Our DFT code, r²SCAN single point with band energies (12 atoms, 5×5×5 k-mesh, bands at 4 k-points): 7 s on 4 vCPUs (Intel Xeon).", "Our DFT code, r²SCAN DFPT Γ-point phonons, permittivity and Born charges with their ground state (12 atoms, 4×4×4 k-mesh, 4×4×4 k-mesh for the density and further k-points of its own for the field's response): 12 s on 16 vCPUs (AMD EPYC).", "pydefect, finite-size charge corrections, 18 runs: 2 to 3 s each on 4 vCPUs, summing to 40 s.", "Its runs, timed or not, include those on the perfect crystal, and any on an element, but not those behind its hull of competing phases."]}}